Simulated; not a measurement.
{"formula": "ScFe2Si2", "space_group": "Pbcm", "property": "surface energy and band edges", "of": {"face": "(1 1 0)", "termination": "Si, with Fe at 0.35 Å beneath it as cut"}, "method": {"name": "r²SCAN on a slab, with HSE06 for the band edges that are marked so", "program": "dft", "known_error": "Magnets with a gap are untested, and on ten faces of other crystals ionisation energies were on average 0.8 eV too low in r²SCAN and 0.4 eV off in HSE06, and up to 1.7 and 1.1 too low."}, "notes": ["Those differ slightly, which adds to the error of any difference between the runs, and can by itself fail a check.", "The slab was started in the crystal's magnetic order, and no other was tried at the face.", "The band edges given are the crystal's own.", "The surface stress is rough: in our test on one face of a metal, it went from 0.8 to 1.9 N/m with the mesh and the thickness.", "The moments are sizes, for each element's outermost atoms, however deep those lie. Each is within a sphere whose radius is about 0.4 of its atom's shortest bond, so a change in that bond at the face changes the value by that alone.", "The slab's atoms weren't shaken in DFT, so any distortion that orders the orbitals at the face may have been missed. In our tests with a U on six faces whose ions have a choice of orbitals, shaking lowered two surface energies, by 12 and 23%.", "The slab is bare and stoichiometric. A learned potential (PET-OMat) chose its cut and starting positions, from which r²SCAN relaxed it, with its middle held. A reconstruction may have been missed.", "The remaining notes are on the crystal's structure and ground state.", "r²SCAN can choose the wrong magnetic order, or give one to a crystal that really has none."], "caution": "Some of these results are doubtful; see the notes after them.", "values": {"surface_energy_J_per_m2": 2.3, "ionisation_energy_eV": 3.76, "electron_affinity_eV": 3.53, "ionisation_energy_hse06_eV": 3.64, "electron_affinity_hse06_eV": 3.51, "work_function_eV": 3.77, "gap_at_face_eV": 0.0, "tensile_surface_stress_averaged_over_directions_N_per_m": -0.9, "outer_atoms_move_out_from_slab_middle_A": {"Si": -0.18}, "moment_within_spheres_of_topmost_atoms_μB": {"Fe": 2.12}, "their_moment_within_spheres_in_the_crystal_μB": {"Fe": 1.01}}, "structure": {"cell": {"a": 7.457, "b": 7.073, "c": 4.99}, "sites": [["Sc", "4d", 0.2458, 0.0954, 0.25], ["Fe", "4c", 0.6154, 0.25, 0], ["Fe", "4d", 0.114, 0.4883, 0.25], ["Si", "4c", 0.9501, 0.25, 0], ["Si", "4d", 0.4148, 0.4498, 0.25]], "relaxed_in": "r²SCAN", "starting_structure": "a measured one from the Crystallography Open Database", "slab": {"atoms": 60, "thickness_A": 15.4, "surface_cell": {"a": 4.99, "b": 10.28, "gamma": 90.0}}}, "ground_state": {"method": "r²SCAN", "program": "dft", "energy_above_hull_meV_per_atom": 0, "magnetic_order": "antiferromagnetic"}, "notes_on_the_results": {"notes": ["The slab has no gap. That may be because its faces have states of their own, but also because its d or f electrons have filled other orbitals than in the crystal, so all its values are doubtful.", "The band edges in HSE06 rest on its gap for the crystal, of 0.13 eV. The moments change markedly in HSE06: one on Fe is 1.90 μB, against 1.01 μB in r²SCAN.", "HSE06 was run on a mesh that is coarse for a slab with no gap, so its band edges are less sure.", "The cut breaks 19.5 Sc–Si (2.73 to 2.81 Å), 15.6 Fe–Si (2.41 to 2.43 Å), 7.8 Sc–Sc (3.32 Å) and 3.9 Sc–Fe (2.79 Å) bonds per nm², besides 15.6 Sc–Fe (2.95 to 3.22 Å) contacts, for the two new faces together.", "The remaining notes are on the crystal's structure and ground state.", "Calculated moments can open a gap as narrow as this crystal's in one that is really a metal, as r²SCAN's do in TaSe₂, though a real gap may also be wider."]}, "run_times": {"this_property": ["The learned potential PET-OMat, first guess at the structure, which DFT may not use (20 atoms): 9 s on 4 vCPUs (Intel Xeon).", "The learned potential PET-OMat, screening and relaxations of candidate slabs, 4 runs: from 73 s (at most 196 atoms, 1 face) to 2.4 min (at most 96 atoms, 12 faces) on 16 vCPUs, summing to 7.5 min.", "r²SCAN relaxation in a fixed cell (60 atoms, 9 k-points, spin-polarised, cell with vacuum, 6 steps): 2.2 min on 16 vCPUs (AMD EPYC).", "r²SCAN relaxation in a fixed cell (60 atoms, 25 k-points, spin-polarised, cell with vacuum, 3 steps): 24 min on 16 vCPUs (AMD EPYC).", "r²SCAN single point, 2 runs (spin-polarised): 3.9 min (20 atoms, 896 k-points) and 5.2 min (60 atoms, 56 k-points, cell with vacuum) on 16 vCPUs.", "r²SCAN single point (20 atoms, 792 k-points, spin-polarised): 6 s on one H100 GPU.", "r²SCAN relaxation in a fixed cell (100 atoms, 25 k-points, spin-polarised, cell with vacuum, 4 steps): 6.2 min on 32 vCPUs (AMD EPYC).", "r²SCAN relaxation in a fixed cell, 6 runs (spin-polarised, cell with vacuum): from 61 s (40 atoms, 20 k-points, 5 steps) to 6.2 min (60 atoms, 32 k-points, 9 steps) on 16 vCPUs (AMD EPYC), summing to 20 min.", "r²SCAN single point, 9 runs (spin-polarised): from 29 s (40 atoms, 15 k-points, cell with vacuum) to 17 min (100 atoms, 56 k-points, cell with vacuum) on 16 vCPUs (AMD EPYC), summing to 35 min.", "r²SCAN single point with band energies (100 atoms, 56 k-points, bands at 20 k-points, spin-polarised, cell with vacuum): 18 min on 16 vCPUs (AMD EPYC).", "r²SCAN single point with band energies, 2 runs (20 atoms, bands at 1 k-point, spin-polarised): 26 s (45 k-points) and 34 s (64 k-points) on 4 vCPUs (AMD EPYC).", "HSE06 single point with band energies, 3 runs (20 atoms, 45 k-points, spin-polarised): from 2.1 min (bands at 7 k-points) to 3.0 min (bands at 6 k-points) on 16 vCPUs, summing to 7.4 min.", "HSE06 single point (20 atoms, 45 k-points, spin-polarised): 3.2 min on 16 vCPUs (AMD EPYC).", "HSE06 single point, 3 runs (spin-polarised, cell with vacuum): from 6.0 min (40 atoms, 10 k-points) to 21 min (60 atoms, 9 k-points) on 16 vCPUs (AMD EPYC), summing to 43 min.", "Together these used 49 vCPU-hours and 6 s of an H100.", "These runs were for 3 cuts of its faces together."]}}